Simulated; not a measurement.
{"formula": "Ba2Sr3CaMg2Si4O16", "space_group": "Pm", "property": "Seebeck coefficient against doping and temperature", "of": {"carriers": "electrons"}, "method": {"name": "Boltzmann equation at a constant relaxation time, on r²SCAN's bands with spin–orbit coupling", "program": "The DFT code and BoltzTraP2 26.3.1", "known_error": "In our only tests with gaps over 1 eV in r²SCAN, on three oxides and TiCoSb, whose gaps reach 2.2 eV, it fell short of all 14 measured coefficients, typically by a third. Our checks add no k-points between the lines that a note describes, so a value can occasionally be off by several times what they show, above all where many bands cross near an edge, as in a supercell."}, "notes": ["But for a few atoms, the crystal's cell is nearly 2 copies of a smaller one. The smaller cell's bands and phonon branches are folded into this one's zone, so a gap may be direct, or a state or mode lie at Γ, only by that folding.", "Each mass is that of one parabolic band with as many electrons and the same conductivity or Seebeck coefficient.", "The values without an axis are for grains of all orientations side by side. In so low a symmetry the axes are the conductivity's principal ones, which are found anew at each doping and temperature.", "While one sign of carrier conducts, the coefficient depends on how the relaxation time changes with energy, and not on its length. The second set of values has scattering in proportion to the density of states, which in doped crystals missed measurements by more, nearly always falling short, and sometimes had the wrong sign.", "Doping only moves the Fermi level in the static crystal's bands, which is crude at 10²¹ per cm³. Phonon drag and polarons are left out, and whether the crystal can be so doped or so heated isn't calculated.", "The remaining notes are on the crystal's structure and ground state.", "The gap in r²SCAN is typically 20 to 30% too narrow, by our tests."], "caution": "Some of these results are doubtful; see the notes after them.", "values": {"net_doping_per_cm3": [1e+18, 1e+19, 1e+20, 1e+21], "seebeck_coefficient_microvolt_per_K": {"300 K": [-386, -197, -61, null], "600 K": [-477, -282, -114, null], "900 K": [-536, -340, -162, -84]}, "seebeck_coefficient_with_scattering_by_density_of_states_microvolt_per_K": {"300 K": [-341, -157, -38, null], "600 K": [-428, -235, -75, null], "900 K": [-479, -283, -104, 47]}, "seebeck_coefficient_by_axis_microvolt_per_K": {"best conducting": {"300 K": [-387, -198, -62, null], "600 K": [-478, -283, -115, null], "900 K": [-538, -341, -164, -91]}, "second": {"300 K": [-386, -197, -61, null], "600 K": [-477, -282, -113, null], "900 K": [-534, -337, -158, -64]}, "third": {"300 K": [-386, -196, -60, null], "600 K": [-476, -281, -113, null], "900 K": [-536, -340, -165, -96]}}, "conductivity_over_relaxation_time_1e18_per_ohm_m_s": {"300 K": [0.064, 0.64, 6.0, null], "600 K": [0.062, 0.62, 5.9, null], "900 K": [0.058, 0.58, 5.5, 31]}, "conductivity_over_relaxation_time_by_axis_1e18_per_ohm_m_s": {"best conducting": {"300 K": [0.07, 0.69, 6.6, null], "600 K": [0.068, 0.68, 6.5, null], "900 K": [0.064, 0.64, 6.1, 35]}, "second": {"300 K": [0.069, 0.69, 6.5, null], "600 K": [0.067, 0.67, 6.4, null], "900 K": [0.063, 0.62, 5.8, 30]}, "third": {"300 K": [0.053, 0.53, 4.9, null], "600 K": [0.051, 0.51, 4.8, null], "900 K": [0.048, 0.48, 4.5, 28]}}, "fermi_level_above_the_conduction_band_bottom_eV": {"300 K": [-0.05, 0.02, 0.17, null], "600 K": [-0.16, -0.03, 0.16, null], "900 K": [-0.29, -0.1, 0.13, 0.48]}, "conductivity_mass_in_electron_masses": {"300 K": [0.44, 0.44, 0.47, null], "600 K": [0.45, 0.46, 0.48, null], "900 K": [0.48, 0.48, 0.52, 0.91]}, "seebeck_mass_in_electron_masses": {"300 K": [0.43, 0.43, 0.45, null], "600 K": [0.44, 0.44, 0.45, null], "900 K": [0.46, 0.47, 0.49, 0.98]}, "highest_power_factor_over_relaxation_time_1e10_W_per_m_K2_s": {"300 K": 3.3, "600 K": 12, "900 K": 22}, "doping_at_that_power_factor_per_cm3": {"300 K": 7e+20, "600 K": 9e+20, "900 K": 1e+21}, "seebeck_coefficient_at_that_power_factor_microvolt_per_K": {"300 K": -34, "600 K": -62, "900 K": -84}, "with_a_coefficient_of_at_least_100_microvolt_per_K": {"highest_power_factor_over_relaxation_time_1e10_W_per_m_K2_s": {"300 K": 2.7, "600 K": 7.7, "900 K": 17}, "doping_at_that_power_factor_per_cm3": {"300 K": 3e+19, "600 K": 7e+19, "900 K": 4e+20}, "seebeck_coefficient_at_that_power_factor_microvolt_per_K": {"300 K": -132, "600 K": -132, "900 K": -100}}, "gap_of_these_bands_eV": 5.75}, "structure": {"cell": {"a": 6.969, "b": 5.479, "c": 9.485, "beta": 90}, "sites": [["Ba", "1a", 0, 0, 0], ["Ba", "1b", 0.0003, 0.5, 0.5001], ["Sr", "1a", 0.3411, 0, 0.668], ["Sr", "1a", 0.6612, 0, 0.3333], ["Sr", "1b", 0.341, 0.5, 0.1655], ["Ca", "1b", 0.6681, 0.5, 0.8341], ["Mg", "1a", 0.5004, 0, 0.9987], ["Mg", "1b", 0.5005, 0.5, 0.5017], ["Si", "1a", 0.23, 0, 0.3336], ["Si", "1a", 0.7723, 0, 0.669], ["Si", "1b", 0.2262, 0.5, 0.8332], ["Si", "1b", 0.7723, 0.5, 0.1644], ["O", "1a", 0.0004, 0, 0.3333], ["O", "1a", 0.0016, 0, 0.6675], ["O", "1a", 0.3249, 0, 0.1752], ["O", "1a", 0.6782, 0, 0.8271], ["O", "1b", 0.0016, 0.5, 0.1659], ["O", "1b", 0.3205, 0.5, 0.6749], ["O", "1b", 0.6776, 0.5, 0.3234], ["O", "1b", 0.9941, 0.5, 0.8336], ["O", "2c", 0.3216, 0.2628, 0.9121], ["O", "2c", 0.3242, 0.2375, 0.413], ["O", "2c", 0.6777, 0.2395, 0.5912], ["O", "2c", 0.6781, 0.2641, 0.0836]], "relaxed_in": "r²SCAN", "starting_structure": "a calculated one from the Alexandria database"}, "ground_state": {"method": "r²SCAN", "program": "dft", "energy_above_hull_meV_per_atom": 7, "magnetic_order": "none"}, "notes_on_the_results": {"notes": ["The bands have a gap of 5.75 eV, against a gap of 5.75 eV without spin–orbit coupling.", "Within 0.3 eV of their bottom, the conduction bands have minima at Γ (one valley).", "The sums count the calculated bands' states within 1.2 eV of the band edges, with BoltzTraP2's limit on the Fermi function's argument (fd._FD_XMAX) set to 60. For the second set, our script finds the mean squared velocity at each energy in bins of 0.005 meV, on up to eight randomly shifted k-meshes.", "BoltzTraP2 interpolated the bands from 540 k-points that symmetry leaves distinct, and misses further points near the edges by about 1 meV. The crystal's lattice planes lie up to 9.5 Å apart, so each k-point near a band edge was put on a line of 12 across the zone, at right angles to those planes. As a check, the sums were repeated with lines of half as many, and with a Fourier series that is smoother from one line to the next, each time with other random shifts. That changes the given tables of Seebeck coefficients and conductivities by 4% or less, with a coefficient's size taken as at least 86 μV/K and at most 500.", "A null Seebeck coefficient at one doping is where the Fermi level would lie over 0.5 eV beyond the gap, which wasn't calculated.", "The highest power factor is sought among the dopings of 10¹⁷ to 10²¹ per cm³ that give the coefficient the carriers' own sign, and leave the Fermi level within 0.5 eV of the gap. At 300, 600 and 900 K it is still rising at one of those limits. At 300, 600 and 900 K its coefficient is under 100 μV/K in size, so the carriers' own conduction of heat would leave a poor thermoelectric."]}, "run_times": {"this_property": ["r²SCAN+SOC single point with band energies, 3 runs (28 atoms, 32 k-points): from 97 s (bands at 39 k-points) to 3.5 min (bands at 142 k-points) on 16 vCPUs (Intel Xeon), summing to 6.7 min.", "r²SCAN+SOC single point with band energies, 2 runs (28 atoms, 32 k-points): 5.5 min (bands at 179 k-points) and 11 min (bands at 180 k-points) on 16 vCPUs (Intel Xeon).", "BoltzTraP2, band interpolation and Boltzmann transport, 3 runs (28 atoms, 44 bands): from 47 s (351 irreducible k-points) to 59 s (540 irreducible k-points) on 4 vCPUs (AMD EPYC), summing to 2.6 min.", "BoltzTraP2, band interpolation and search for valleys (28 atoms, 44 bands, 187 irreducible k-points): 4 s on 4 vCPUs (AMD EPYC).", "Together these used 6.4 vCPU-hours."]}}